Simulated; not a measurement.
{"formula": "ScPSe2S2", "space_group": "P-1", "property": "relaxed structure and formation energy", "method": {"name": "r²SCAN+rVV10", "program": "dft", "known_error": "On layered crystals in our tests, it missed measured formation enthalpies by 0.08 eV per atom and volumes by 1.9% on average. Its competing phases and elements may have used any of our builds. Put on one zero, their energies agreed within 0.13 meV per atom in nine of ten, but about one magnetic run in fifty ended in another state."}, "notes": ["A learned potential took the relaxation's first steps, and DFT finished it. No distortion of lower symmetry was looked for, except any that an order of spins or orbitals brings, so the crystal may be unstable against one.", "The hull is built from a list of measured and predicted phases of these elements, in the same method. Most of those were relaxed by a learned potential and then loosely by DFT, which in a few left the potential's cell as it was.", "In our tests the cohesive energies of 22 transition metals missed by 0.4 eV per atom on average, and a compound carries its elements' errors in proportion.", "A label such as Se1 counts that element's sites, in the structure's order.", "The formation energy is relative to hcp Sc (ferromagnetic in r²SCAN+rVV10, unlike the real metal; the moments lower that metal by about 40 meV per Sc atom), black P (measured enthalpies usually start from red P or else from white P, which lies higher), trigonal Se and orthorhombic S₈.", "The gap in r²SCAN+rVV10 is typically 20 to 30% too narrow, by our tests."], "values": {"formation_energy_eV_per_atom": -0.967, "energy_above_hull_meV_per_atom": 14, "cohesive_energy_eV_per_atom": 4.19, "band_gap_eV": 1.55, "gap_is_direct": false, "least_direct_gap_eV": 1.63, "density_g_per_cm3": 3.47, "volume_Å3_per_atom": 23.77, "magnetic_order": "none", "dimensions_of_bonding": 2, "is_polar": false, "nearest_neighbours_Å": {"P–S": 2.02, "P–Se": 2.21, "Sc–S": 2.56}, "neighbours": {"Sc": "3 S (1 at 2.56, 1 at 2.68 and 1 at 2.82 Å) and 4 Se at 2.76 to 2.90 Å", "P": "2 S at 2.02 and 2.06 Å and 2 Se at 2.21 and 2.22 Å", "Se1": "1 P at 2.22 Å and 2 Sc at 2.76 and 2.82 Å", "Se2": "1 P at 2.21 Å and 2 Sc at 2.79 and 2.90 Å", "S1": "1 P at 2.06 Å and 2 Sc at 2.68 and 2.82 Å", "S2": "1 P at 2.02 Å and 1 Sc at 2.56 Å (P–S–Sc 90°)"}, "lowest_mixture_of_other_formulas": [{"formula": "Sc2S3", "space_group": "Fddd", "share_of_atoms": 0.333, "formation_energy_eV_per_atom": -2.215, "structure_is_from": "the Materials Project"}, {"formula": "P2Se7", "space_group": "P-1", "share_of_atoms": 0.3, "formation_energy_eV_per_atom": -0.041, "structure_is_by_analogy": true}, {"formula": "ScPS4", "space_group": "P-1", "share_of_atoms": 0.2, "formation_energy_eV_per_atom": -1.094, "structure_is_from": "the Materials Project"}, {"formula": "P2Se3", "space_group": "P2_1/c", "share_of_atoms": 0.167, "formation_energy_eV_per_atom": -0.069, "structure_is_by_analogy": true}], "energy_above_that_mixture_meV_per_atom": 14}, "structure": {"cell": {"a": 6.383, "b": 6.67, "c": 6.83, "alpha": 82.58, "beta": 88.45, "gamma": 81.6}, "sites": [["Sc", "2i", 0.203, 0.198, 0.0677], ["P", "2i", 0.3126, 0.7703, 0.8135], ["Se", "2i", 0.0793, 0.0497, 0.7362], ["Se", "2i", 0.4077, 0.7773, 0.1217], ["S", "2i", 0.1184, 0.5535, 0.793], ["S", "2i", 0.4242, 0.255, 0.3565]], "relaxed_in": "r²SCAN+rVV10", "before_relaxation": {"source": "a calculated one from the Open Quantum Materials Database", "space_group": "P-1", "cell": {"a": 6.417, "b": 6.722, "c": 7.224, "alpha": 85.47, "beta": 88.21, "gamma": 81.91}, "sites": [["Sc", "2i", 0.2017, 0.2019, 0.063], ["P", "2i", 0.3148, 0.7606, 0.823], ["Se", "2i", 0.0808, 0.0329, 0.7479], ["Se", "2i", 0.4046, 0.7861, 0.1153], ["S", "2i", 0.1214, 0.5419, 0.8058], ["S", "2i", 0.4197, 0.2689, 0.3372]]}}, "notes_on_the_results": {"notes": ["Through its 4 Se and 3 S, Sc shares edges with 3 Sc and 3 P, and a corner with 1 P. Through its 2 Se and 2 S, P shares edges with 3 Sc, and a corner with 1 Sc.", "The strongest bonds, judged by their lengths, form layers, and the shortest contact between those is Se–Se at 3.58 Å.", "Another structure of this formula, one from OQMD in space group P-1 too but with its atoms arranged differently, lies 9 meV per atom below the crystal. That structure has a formation energy of −0.976 eV per atom and 24.0 Å³ per atom, and is listed with 12 atoms in its primitive cell. On its own mesh of k-points, that structure's gap is 1.6 eV in r²SCAN+rVV10.", "No moments survive from a start with parallel spins.", "The band gap is indirect, from a point near k = (−0.27, 0.07, 0.08) to a point near k = (0.03, 0.02, 0.22). The least direct gap lies at Γ. Here k is in the reciprocal axes of the conventional cell."]}, "run_times": {"relaxation_and_ground_state": ["The learned potential PET-MAD, first guess at the structure, which DFT may not use (12 atoms): 12 s on 4 vCPUs (Intel Xeon).", "r²SCAN+rVV10 single point (12 atoms, 36 k-points, spin-polarised): 8 s on 16 vCPUs (AMD EPYC).", "r²SCAN+rVV10 relaxation, 2 runs (12 atoms): 12 s (150 k-points, 2 steps) and 17 s (36 k-points, 10 steps) on 16 vCPUs (AMD EPYC).", "r²SCAN+rVV10 single point with band energies, 2 runs (12 atoms, 36 k-points): 11 s (bands at 53 k-points) and 14 s (bands at 146 k-points) on 16 vCPUs (AMD EPYC).", "Together these used 17 vCPU-minutes."]}}